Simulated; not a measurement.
{"formula": "Li4TlSbO6", "space_group": "C2", "property": "Mössbauer parameters", "of": {"nucleus": "121Sb"}, "method": {"name": "r²SCAN", "program": "dft", "known_error": "In our tests its isomer shifts missed 16 measured ones by 0.5 mm/s on average, and its quadrupole couplings missed 83 measured ones of various elements, three of them Sb's, by 10% in the median."}, "notes": ["The parameters are for atoms at rest. Velocities are for the γ ray of 37.13 keV. The coupling is eQVzz, for the ground level's tabulated quadrupole moment Q of −543 mb (Stone, IAEA, INDC(NDS)-0833, 2021).", "The isomer shift is against InSb, from the density at the nucleus by a straight line that is fitted to the measured shifts of 16 sites. In our tests that line put InSb itself at +0.47 mm/s, and not at zero. How well it ranks similar crystals hasn't been tested.", "Spin–orbit coupling is left out, which can move the gradients at and beside Tl and Sb. In our tests it moved some heavy elements' by next to nothing, and Bi's in Bi₂Se₃ by over half.", "The remaining notes are on the crystal's structure and ground state.", "The gap in r²SCAN is typically 20 to 30% too narrow, by our tests."], "values": {"sites": {"Sb": {"isomer_shift_mm_per_s": 7.61, "quadrupole_coupling_mm_per_s": 0.3, "Vzz_1e21_V_per_m2": -0.7, "asymmetry": 0.41, "Vzz_axis": "towards a neighbouring O"}}}, "structure": {"cell": {"a": 5.392, "b": 9.462, "c": 5.231, "beta": 109.32}, "sites": [["Li", "2a", 0, 0, 0], ["Li", "2a", 0, 0.3053, 0], ["Li", "2a", 0, 0.6738, 0], ["Li", "2b", 0, 0.8246, 0.5], ["Tl", "2b", 0, 0.4899, 0.5], ["Sb", "2b", 0, 0.158, 0.5], ["O", "4c", 0.2216, 0.0088, 0.7394], ["O", "4c", 0.2275, 0.1615, 0.2671], ["O", "4c", 0.2284, 0.3066, 0.7398]], "relaxed_in": "r²SCAN", "starting_structure": "a calculated one from the Open Quantum Materials Database"}, "ground_state": {"method": "r²SCAN", "program": "dft", "energy_above_hull_meV_per_atom": 22, "magnetic_order": "none"}, "notes_on_the_results": {"notes": ["By Löwdin's projections, Sb's valence shell holds 0.99 s and 1.85 p electrons, of which the p orbital along the axis of Vzz holds 0.61 electrons, and the two across it 0.62 each on average. These counts move charge from anions to cations, so they compare only between sites with like neighbours, and to about 0.03 electron. In our tests an imbalance of under 0.2 electron followed the gradient poorly. In a few test crystals an s electron was worth about −19 mm/s of shift, and a p electron +1."]}, "run_times": {"this_property": ["r²SCAN single point with electric field gradients (12 atoms, 288 k-points): 27 s on 4 vCPUs (Intel Xeon).", "r²SCAN single point (12 atoms, 288 k-points): 42 s on 4 vCPUs (Intel Xeon).", "Together these used 4.6 vCPU-minutes."]}}